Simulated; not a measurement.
{"formula": "TiB", "space_group": "Cmcm", "property": "optical response and colour of a metal", "method": {"name": "r²SCAN", "program": "dft", "known_error": "In our tests on 21 metals, its reflectance near 633 nm missed the measured one by 4 percentage points in the median, but by 19 to 28 in copper, TiN and AuAl₂, and in an earlier test by 38 in VN."}, "notes": ["The spectrum is that of independent particles, without local fields or spin–orbit coupling. The free electrons' damping isn't calculated, but taken as 0.1 eV. The transitions between bands are smeared by 0.1 eV, and their lifetimes, which would smooth peaks and dips, are left out.", "A reflectance is a flat surface's at normal incidence, and the colour is that of its mirror reflection in daylight. They and ε are means over polarisations. The film is free-standing and has that mean ε, and the sunlight is AM1.5G. The sphere is far smaller than the wavelength, and a value for a range is a mean over photon energy. The dip is the lowest clear local minimum from 390 to 750 nm, and its place is only rough.", "The lowest plasmon is taken as the first energy at which ε₁ rises through zero with an ε₂ under 2, or under 5 if that zero is sharp. The strongest peak of energy loss can lie far higher. Over 8 eV ε₁ often grazes zero, so the plasmon can be many eV wide, and another zero could have counted. Its energy hasn't been tested against measurement."], "structure": {"cell": {"a": 3.279, "b": 8.469, "c": 3.048}, "sites": [["Ti", "4c", 0, 0.1438, 0.25], ["B", "4c", 0, 0.4415, 0.25]], "relaxed_in": "r²SCAN", "starting_structure": "a calculated one from the Alexandria database"}, "values": {"unscreened_plasma_energy_of_free_electrons_eV": 4.71, "least_unscreened_plasma_energy_over_polarisations_eV": 3.38, "polarisation_of_plasmon_and_onset": "along c", "lowest_plasmon_eV": 21.02, "interband_onset_eV": null, "reflectance_percent": {"450 nm": 42, "550 nm": 42, "633 nm": 47, "650 nm": 48}, "permittivity_at_633_nm": {"ε1": 4.1, "ε2": 16}, "dip_in_reflectance": {"wavelength_nm": 520, "reflectance_percent": 40}, "interband_ε2": {"0.5 eV": 10, "0.75 eV": 12, "1 eV": 15, "1.25 eV": 15, "1.5 eV": 18, "2 eV": 15, "3 eV": 16, "5 eV": 9.4}, "colour_CIELAB": {"L*": 72, "a*": 5, "b*": 1, "C*": 5}, "sunlight_absorbed_by_an_opaque_piece_percent": 49, "daylight_through_a_10_nm_film_percent": 31, "width_of_hyperbolic_range_eV": 0.15, "absorption_of_a_small_sphere_in_water_um2_per_um3": {"400 to 700 nm": 13, "700 to 1350 nm": 6.2}, "mean_interband_ε2_from_800_to_2500_nm": 14}, "ground_state": {"method": "r²SCAN", "program": "dft", "energy_above_hull_meV_per_atom": 0, "magnetic_order": "none"}, "notes_on_the_results": {"notes": ["The free electrons' plasma energy is 4.71 eV (3.4 along a, 3.8 along b and 6.4 along c). The plasmon is given for light polarised along c, where the crystal conducts best. That polarisation's ε₁ first rises through zero at 1.40 eV, but with an ε₂ of 9.2 that is too damped to count as a plasmon. The lowest zero that is sharp, or has little loss, is the plasmon at 21.02 eV.", "Up to 8 eV, the mean ε₂ of the transitions between bands has local peaks of 20 at 1.7 eV and 17 at 3.2 eV. For light polarised along c, the ε₂ of the transitions between bands is already over 1 at 0.3 eV, the lowest energy that is looked at, so no onset is given. A clear window, in which it stays under 1 just above the plasmon, is looked for only where the plasmon lies under 5 eV.", "At 633 nm, depending on the polarisation, it reflects 43% along a, 51% along b and 47% along c, a contrast of 8 points.", "Between 0.5 and 5 eV, a small sphere of it in water absorbs with its most prominent peak at 1.33 eV, where its cross-section for each volume is 8.7 μm² per μm³ and ε is −3.5 + 8.1i for the polarisation that absorbs most. By 5 eV that cross-section has risen further, to 49. The sphere's plasmon needs ε₁ near −3.5 and a small ε₂.", "From 0.80 eV to 0.95 eV the crystal is hyperbolic: ε₁ is negative for one polarisation and positive for another, and in both larger in size than ε₂. The loss matters least at 0.88 eV, where ε is 18 + 16i along a, 5.5 + 20i along b and −35 + 12i along c. Its lower end is set by the positive ε₁, and just beyond it ε is 14 + 14i along a. Its upper end is set by the positive ε₁, and just beyond it ε is 19 + 19i along a."]}, "run_times": {"this_property": ["r²SCAN single point with independent-particle optics (4 atoms, 1,350 k-points, 25 empty bands): 3.3 min on 4 vCPUs (AMD EPYC)."]}}